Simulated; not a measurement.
{"formula": "CaCoO3", "space_group": "P2_1/m", "property": "electric field gradients and quadrupole couplings", "method": {"name": "r²SCAN+U (U = 2.3 eV on Co)", "program": "dft", "known_error": "In our tests on 74 crystals, none a known magnet or with a U, 83 quadrupole couplings lay typically 10% from the measured ones, but small ones can be far off, and in four salts with nearly degenerate d orbitals Fe's Mössbauer splittings were mostly 1.6 to 3 times too large."}, "notes": ["The gradients are for atoms at rest. Vzz is the tensor's principal value of largest size. A coupling is the size of eQVzz/h, for the isotope's tabulated quadrupole moment Q (Stone, IAEA, INDC(NDS)-0833, 2021). A site's number counts its element's sites in the structure's order.", "The gradients are those of the magnetic state, whose order, uneven filling of the orbitals or slight distortion can give a site a gradient or an asymmetry that the structure's symmetry forbids. Where it makes a site's atoms differ, the largest is given. An NQR line leaves out the hyperfine field of that order, which would split it.", "The remaining notes are on the crystal's structure and ground state.", "In our tests on oxides, the gap in r²SCAN with a U missed measured ones by 0.5 eV on average, and was about as often too wide as too narrow.", "r²SCAN+U can choose the wrong magnetic order, or give one to a crystal that really has none.", "With a U, an order of the d orbitals can distort a crystal far more than it really does."], "caution": "The crystal's structure or ground state is in some doubt; see the notes after the results.", "structure": {"cell": {"a": 2.922, "b": 7.032, "c": 5.034, "beta": 105.77}, "sites": [["Ca", "2e", 0.2517, 0.25, 0.5039], ["Co", "2a", 0, 0, 0], ["O", "2e", 0.9248, 0.25, 0.8723], ["O", "4f", 0.3719, 0.5465, 0.7535]], "relaxed_in": "r²SCAN+U (U = 2.3 eV on Co)", "starting_structure": "a calculated one from the Alexandria database"}, "values": {"sites": {"Ca": {"Vzz_1e21_V_per_m2": 2.58, "asymmetry": 0.53, "isotope": "43Ca", "quadrupole_coupling_size_MHz": 2.55, "highest_NQR_line_MHz": 0.53}, "Co": {"Vzz_1e21_V_per_m2": -13.2, "asymmetry": 0.2, "Vzz_axis": "at 86° to its shortest bond (to O)", "isotope": "59Co", "quadrupole_coupling_size_MHz": 134, "highest_NQR_line_MHz": 28.6}, "O1": {"Vzz_1e21_V_per_m2": 11.9, "asymmetry": 0.61, "isotope": "17O", "quadrupole_coupling_size_MHz": 7.39, "highest_NQR_line_MHz": 2.08}, "O2": {"Vzz_1e21_V_per_m2": -10.1, "asymmetry": 0.54, "isotope": "17O", "quadrupole_coupling_size_MHz": 6.27, "highest_NQR_line_MHz": 1.79}}}, "ground_state": {"method": "r²SCAN+U", "program": "dft", "energy_above_hull_meV_per_atom": 100, "magnetic_order": "antiferromagnetic"}, "notes_on_the_results": {"notes": ["By Löwdin's projections, Co's d orbitals hold 7.10 electrons, and dxy + dx²−y² − (dxz + dyz)/2 − dz² is −0.56, with z along the axis of Vzz. These counts move charge from anions to cations, so they compare only between sites with like neighbours, and to about 0.03 electron. A positive imbalance makes Vzz more positive, but uneven p orbitals, which aren't counted, often outweigh it.", "The remaining notes are on the crystal's structure and ground state.", "The crystal's relaxation began in space group Cmcm with 10 atoms in the primitive cell, and didn't keep that symmetry.", "The electrons with a U may settle in several states, and this is the lowest that a search found in this cell."]}, "run_times": {"this_property": ["r²SCAN+U single point with electric field gradients (20 atoms, 210 k-points, spin-polarised): 44 s on 16 vCPUs (AMD EPYC).", "r²SCAN+U single point (20 atoms, 210 k-points, spin-polarised): 82 s on 16 vCPUs (Intel Xeon).", "Together these used 34 vCPU-minutes."]}}